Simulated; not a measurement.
{"formula": "La2O3", "space_group": "Ia-3", "property": "a dopant's or impurity's charge states, levels and formation energy", "of": {"defect": "Zr on La's site", "site": ["La", "8a", 0, 0, 0]}, "series": ["Guests on La's site in La2O3 (Ia-3)", "Zr on La's site in different crystals"], "results": {"r²SCAN": {"method": {"name": "r²SCAN supercell at one k-point, searched from several starting structures in PBEsol, corrected for its size, and set against HSE06's band edges, with the energies of the states that are stable or nearly so from a larger supercell of 160 atoms", "program": "VASP 6.6.1 for the supercells and the alignment of the band edges, and our DFT code for the host's permittivities, gap in HSE06 and competing phases, with our own scripts for the search, the relaxations and the size correction", "known_error": "As it's run here, against 33 measured levels of 4d and 5d metals on a site (21 in Si or Ge), this method was 0.18 eV off on average, or 14% of the gap (35% at worst), and mostly too high, where guessing mid-gap is 26% off. Any that it didn't find in the gap (5) count as at its edge. That passed our mark. As it's run here, 16 levels of single donors were 0.12 eV from measured ones on average, or 39% of their mean depth. It gave no value for 4 more, which may be the harder ones. The tests of the method as it's run here weren't blind: the calculation, and our rules for which values count, were refined after results on those cases had been seen, though nothing was fitted to them. With earlier builds and no larger supercell, a blind test missed our pass mark on 20 donors, whose depths were 0.15 eV from measured ones on average (75% of the mean depth). Formation energies were checked only for 8 interstitial 3d metals in Si, and were 0.43 eV (16%) from measured ones on average, and mostly too low.", "formation_energies": "They are VASP's, all lowered by 0.08 eV, which is our DFT code's difference from it on single points at a charge of +1, each with its own elements. That is because VASP's PAW files here are lighter."}, "values": {"host_band_gap_in_HSE06_eV": 4.92, "stable_charges": null, "transition_levels": [{"charges": "+1/0", "above_valence_band_eV": null, "below_conduction_band_eV": null}], "formation_energy_with_fermi_level_at_valence_band_top_eV": {"+1": -3.5, "0": null}, "formation_energy_with_fermi_level_in_mid_gap_eV": -1.04, "growth_for_these_energies": {"favours_the_defect": "most", "chemical_potentials_from_elements_at_0_K_eV": {"Zr": -0.1, "La": -0.47}, "in_equilibrium_with": ["solid Zr₃O from the Materials Project", "solid La₂Zr₂O₇ from the Materials Project"]}}, "bader_charges": {"method": "Bader's partition of r²SCAN's density in our DFT code, on VASP's structures and spins, in units of e. They are usually much smaller than formal charges.", "by_the_cell's_charge": {"+1": {"guest": 2.65, "atom_that_it_replaces": 2.11, "nearest_neighbours": [{"element": "O", "count": 6, "mean_charge": -1.4, "in_the_perfect_crystal": -1.4}]}, "−1": {"guest": 1.99, "atom_that_it_replaces": 2.11, "nearest_neighbours": [{"element": "O", "count": 6, "mean_charge": -1.41, "in_the_perfect_crystal": -1.4}]}}}, "second_code": {"method": "Our DFT code repeated the stable states in r²SCAN as single points on VASP's structures and spins, with its own PAW files and its own energies of the elements. It then searched each for a lower electronic state, with the spin free and the atoms held. The structures, the band edges, any change in a larger supercell and any hydrogen-like estimate are taken from the first calculation, so those aren't checked.", "formation_energy_from_the_elements_in_mid_gap": {"VASP_eV": -0.6, "dft_eV": -0.68, "difference_as_percent": -13.6}, "search_by_charge": {"+1": "It found no state more than 0.05 eV lower.", "−1": "It found no state more than 0.05 eV lower."}}}, "HSE06": {"method": {"name": "HSE06 supercell at one k-point, with the atoms relaxed from where r²SCAN left them after a search in PBEsol, and corrected for its size, with r²SCAN's changes of energy in a larger supercell of 160 atoms", "program": "Our DFT code, after the semilocal runs in VASP 6.6.1, with our own scripts for the search, the relaxations and the size correction", "known_error": "As it's run here, against 33 measured levels of 4d and 5d metals on a site (21 in Si or Ge), this method was 0.12 eV off on average, or 10% of the gap (32% at worst), and mostly too high, where guessing mid-gap is 26% off. Any that it didn't find in the gap (6) count as at its edge. That passed our mark. As it's run here, 19 levels of single donors were 0.10 eV from measured ones on average, or 32% of their mean depth. It gave no value for 1 more, which may be the harder ones. The tests of the method as it's run here weren't blind: the calculation, and our rules for which values count, were refined after results on those cases had been seen, though nothing was fitted to them. With an earlier build of VASP, no larger supercell and the atoms held, a blind test missed our pass mark on 20 donors, whose depths were 0.13 eV from measured ones on average (59% of the mean depth)."}, "values": {"host_band_gap_eV": 4.94, "stable_charges": null, "transition_levels": [{"charges": "+1/0", "above_valence_band_eV": null, "below_conduction_band_eV": null}, {"charges": "0/-1", "above_valence_band_eV": null, "below_conduction_band_eV": null}]}}, "DD-RSH-CAM": {"method": {"name": "DD-RSH-CAM supercell at one k-point, with the atoms relaxed from where r²SCAN left them after a search in PBEsol, and corrected for its size, with r²SCAN's changes of energy in a larger supercell of 160 atoms", "program": "Our DFT code, after the semilocal runs in VASP 6.6.1, with our own scripts for the search, the relaxations and the size correction", "known_error": "As it's run here, against 31 measured levels of 4d and 5d metals on a site (21 in Si or Ge), this method was 0.17 eV off on average, or 13% of the gap (32% at worst), and mostly too high, where guessing mid-gap is 25% off. Any that it didn't find in the gap (6) count as at its edge. That passed our mark. It gave no value for 2 more. As it's run here, 20 levels of single donors were 0.15 eV from measured ones on average, or 50% of their mean depth, and mostly too deep. The tests of the method as it's run here weren't blind: the calculation, and our rules for which values count, were refined after results on those cases had been seen, though nothing was fitted to them. With an earlier build of VASP, no larger supercell and the atoms held, a blind test missed our pass mark on 17 donors, whose depths were 0.19 eV from measured ones on average (79% of the mean depth)."}, "values": {"host_band_gap_eV": 6.22, "stable_charges": null, "transition_levels": [{"charges": "+1/-1", "above_valence_band_eV": null, "below_conduction_band_eV": null}]}}}, "agreement": "No functional gave this defect settled charges or levels, so there are none to compare.", "formation_energy_from_the_elements_in_mid_gap": {"about": "The guest comes from its element at 0 K, and any atom that it replaces returns to its own, so no compound limits their chemical potentials. The Fermi level is in the middle of HSE06's gap, and each method has its own lowest charge there. The elements have r²SCAN's structures and magnetic orders in each method, but for weak moments and moves worth under 0.05 eV, and any change that r²SCAN found in a larger supercell is added in each. Unless it's noted otherwise, the r²SCAN and rev-vdW-DF2 values are VASP's, shifted by our DFT code's difference from it on single points in r²SCAN. The HSE06 value comes from the same code and supercells as its levels, with no dispersion forces. The rev-vdW-DF2 value comes from single points in VASP on r²SCAN's structures and spins, at each charge within 0.5 eV of the lowest in r²SCAN. HSE06's and rev-vdW-DF2's formation energies haven't been checked against measurements. HSE06's value rests on elemental La and Zr, and a hybrid is poorly suited to a metal with partly filled d bands.", "r²SCAN": {"program": "VASP, shifted towards our DFT code", "charge": 1, "energy_eV": -0.68}, "HSE06": {"program": "our DFT code", "charge": 1, "energy_eV": -0.63, "by_charge_with_fermi_level_at_valence_band_top_eV": {"+1": -3.1}}, "rev-vdW-DF2": {"program": "VASP, shifted towards our DFT code", "charge": 1, "energy_eV": -0.43}, "agreement": {"on_the_sign": "they agree", "spread_eV": 0.25, "spread_as_percent_of_the_mean_size": 43}}, "explaining_quantities": {"about": "These are for the first supercell, and the charges that came out stable, except those whose energy is only an estimate. Each functional relaxes from the last one's structure, and stops once it's predicted to gain under 8 meV more (16 in r²SCAN, after its first step), so distances may be a few hundredths of an Å off its own minimum, or still the last one's. One k-point can split bonds that should be equal, by as much as 6% for a soft centre in a narrow gap, and so a splitting of that size doesn't show a real distortion. A guest's move off its site may be false too. Orbitals are Kohn–Sham ones at the supercell's one k-point, which misses the band edges, and count from that functional's own valence-band top with no correction for the cell's charge, so they aren't transition levels. The nearest atoms needn't all be bonded.", "host_band_edges_on_r²SCAN's_structure_with_the_mean_potentials_aligned": {"r²SCAN": {"valence_band_top_eV": 0.0, "conduction_band_bottom_eV": 3.9}, "HSE06": {"valence_band_top_eV": -0.68, "conduction_band_bottom_eV": 4.25}}, "host_static_permittivity_in_r²SCAN_principal_values": [17.3, 17.3, 17.3], "r²SCAN": {"moments_and_shares": "within VASP's atomic spheres", "nearest_atoms_of_the_replaced_atom_Å": {"O": [2.45, 2.45, 2.45, 2.45, 2.45, 2.45]}, "by_charge": {"+1": {"is_settled": false, "nearest_atoms_Å": {"O": [2.17, 2.17, 2.17, 2.17, 2.17, 2.17]}, "guest_off_its_site_Å": 0.0, "largest_move_of_a_host_atom_Å": 0.31, "the_cell's_moment_μB": 0, "highest_filled_orbital": {"eV": -0.1, "percent_on_the_guest": 0}, "lowest_empty_orbital": {"eV": 4.03, "percent_on_the_guest": 1}}, "-1": {"is_settled": false, "nearest_atoms_Å": {"O": [2.12, 2.13, 2.13, 2.44, 2.45, 2.5]}, "guest_off_its_site_Å": 0.33, "largest_move_of_a_host_atom_Å": 0.2, "the_cell's_moment_μB": 0, "highest_filled_orbital": {"eV": 3.8, "percent_on_the_guest": 40}, "lowest_empty_orbital": {"eV": 4.06, "percent_on_the_guest": 4}}}}, "HSE06": {"moments_and_shares": "Hirshfeld's and Voronoi's, in our DFT code", "nearest_atoms_of_the_replaced_atom_Å": {"O": [2.45, 2.45, 2.45, 2.45, 2.45, 2.45]}, "by_charge": {"+1": {"is_settled": false, "nearest_atoms_Å": {"O": [2.16, 2.16, 2.16, 2.17, 2.17, 2.17]}, "guest_off_its_site_Å": 0.0, "largest_move_of_a_host_atom_Å": 0.31, "the_cell's_moment_μB": 0, "highest_filled_orbital": {"eV": -0.1, "percent_on_the_guest": 0}, "lowest_empty_orbital": {"eV": 5.1, "percent_on_the_guest": 0}}, "-1": {"is_settled": false, "nearest_atoms_Å": {"O": [2.12, 2.13, 2.13, 2.48, 2.48, 2.52]}, "guest_off_its_site_Å": 0.37, "largest_move_of_a_host_atom_Å": 0.2, "the_cell's_moment_μB": 0, "highest_filled_orbital": {"eV": 4.23, "percent_on_the_guest": 30}, "lowest_empty_orbital": {"eV": 5.11, "percent_on_the_guest": 1}}}}, "DD-RSH-CAM": {"moments_and_shares": "Hirshfeld's and Voronoi's, in our DFT code", "nearest_atoms_of_the_replaced_atom_Å": {"O": [2.45, 2.45, 2.45, 2.45, 2.45, 2.45]}, "by_charge": {"+1": {"is_settled": false, "nearest_atoms_Å": {"O": [2.16, 2.16, 2.16, 2.16, 2.16, 2.16]}, "guest_off_its_site_Å": 0.0, "largest_move_of_a_host_atom_Å": 0.32, "the_cell's_moment_μB": 0, "highest_filled_orbital": {"eV": -0.11, "percent_on_the_guest": 0}, "lowest_empty_orbital": {"eV": 6.38, "percent_on_the_guest": 0}}, "-1": {"is_settled": false, "nearest_atoms_Å": {"O": [2.1, 2.11, 2.11, 2.49, 2.5, 2.54]}, "guest_off_its_site_Å": 0.38, "largest_move_of_a_host_atom_Å": 0.21, "the_cell's_moment_μB": 0, "highest_filled_orbital": {"eV": 4.75, "percent_on_the_guest": 30}, "lowest_empty_orbital": {"eV": 6.4, "percent_on_the_guest": 1}}}}}, "structure": {"host": {"relaxed_in": "r²SCAN", "relaxed_by": "our DFT code", "cell": {"a": 11.379}, "sites": [["La", "8a", 0, 0, 0], ["La", "24d", 0.2789, 0, 0.25], ["O", "48e", 0.102, 0.1393, 0.6285]], "starting_structure": "a calculated one from the Materials Project"}, "defect_in_r²SCAN": {"supercell_vectors_Å": [[0.0, 0.0, -11.379], [0.0, 11.379, 0.0], [11.379, 0.0, 0.0]], "the_16_nearest_atoms_from_the_guest_by_charge_Å": {"+1, not settled": [["O", 1.41, 1.36, -0.92], ["O", -0.92, 1.41, 1.36], ["O", -1.36, 0.93, -1.41], ["O", 1.36, -0.92, 1.42], ["O", -1.42, -1.36, 0.93], ["O", 0.93, -1.42, -1.36], ["La", 2.8, -2.45, -0.03], ["La", 2.45, 0.04, -2.79], ["La", 0.03, -2.8, 2.45], ["La", -2.45, -0.03, 2.8], ["La", -2.8, 2.45, 0.03], ["La", -0.03, 2.8, -2.45], ["La", -3.16, -0.05, -2.82], ["La", -2.83, -3.15, -0.04], ["La", 3.16, 0.05, 2.82], ["La", 2.83, 3.16, 0.04]], "-1, not settled": [["O", -1.25, 1.26, 1.18], ["O", 1.19, -1.25, 1.24], ["O", 1.27, 1.16, -1.26], ["O", -1.64, -1.57, 0.9], ["O", -1.56, 0.91, -1.65], ["O", 0.94, -1.68, -1.6], ["La", -2.66, -0.23, 2.62], ["La", -0.21, 2.62, -2.67], ["La", -2.98, 2.28, -0.19], ["La", 2.64, -2.67, -0.23], ["La", -0.17, -2.99, 2.27], ["La", 2.29, -0.19, -3.0], ["La", -0.06, 2.55, 2.9], ["La", 2.56, 2.9, -0.08], ["La", 2.92, -0.08, 2.55], ["O", 1.3, 0.92, 4.04]]}}}, "notes": {"on all the methods": ["Charges from +1 to −1 were calculated, in a supercell of 80 atoms whose images lie 11.4 Å apart. There, at one mean-value k-point, away from Γ, VASP relaxed 58 defect structures with PBEsol, and then, with r²SCAN, the best at each charge that the defect held. A relaxation stops, often at its first step in the second functional, once it is predicted to gain under 4 meV more in the first or 8 meV in the second (16 after its first step), and that gain is counted. One that runs out of steps may have up to 50 meV left. The size correction (after Kumagai and Oba) uses a static permittivity of 17.3. Of the structures in PBEsol, 28 began from random distortions on the reported site, at charges of +1, 0 and −1, and 13 of these came to no usable end. Where PBEsol left other forms near the best there, the lowest few were relaxed in r²SCAN too. Last, four in PBEsol began from the best structure of a nearby charge. That stage found no clearly lower state that is counted. Each of two sites of La had its own search through the charges. The numbers here are for the site La1, on which the defect costs least in PBEsol at a charge of +1.", "The levels on the other site are only for information, and are from r²SCAN's energies in the first supercell, counted from HSE06's valence-band top. On La2 it costs as much in mid-gap, and has (+1/−1) unsettled at 4.74 eV. So a lower state on another site may have been missed.", "Only the nearest neighbours are listed, so longer bonds may be left out.", "An element's sites are numbered in the order in which the structure lists them.", "Every value leaves out spin–orbit coupling, which in r²SCAN hardly changes the host's gap.", "The host was relaxed with its symmetry kept. On a coarser k-mesh that both codes took, VASP's gap with the supercell's PAW files differs from our DFT code's in HSE06 by +0.018 eV (+0.4%), and in DD-RSH-CAM by −0.001 eV (+0.0%).", "DD-RSH-CAM's share of exact exchange comes from the electronic permittivity in r²SCAN, and wasn't made self-consistent. Fitted to the screening in the random-phase approximation on r²SCAN's bands, its inverse range is 1.35 Å⁻¹.", "The search can still miss a lower structure. In 91 settled defects of a random sample, twelve further random starting structures at each charge that they held lowered the least energy at some Fermi level by over 0.1 eV in 11, in r²SCAN's first supercell. The median of those falls was 0.4 eV (17% of the gap), and the largest 1.9 eV. Counting unstable charges too, 27 of 424 states fell by over 0.1 eV. This record's values include no such further random structures.", "To scale any error here, 0.1 eV is 2% of this crystal's gap in HSE06. The tests and other runs of ours that the methods' notes cite mostly used earlier builds of the programs."], "on r²SCAN": ["Aligned by the mean electrostatic potential, HSE06's valence-band top lies 0.67 eV below r²SCAN's, and its conduction-band bottom 0.35 eV above r²SCAN's, whose gap is 3.90 eV with the supercell's settings. Unless it is said below, a deep level stays put while those edges move, so its depth changes by that edge's shift.", "With r²SCAN, VASP also relaxed the states that are stable or nearly so in a larger supercell, of 160 atoms whose images lie 16.1 Å apart, and corrected them likewise. That changed their energies by −0.01 eV at +1 and +0.02 eV at −1. The results include those changes, while the structures are the first cell's. Any other charge takes the change of the nearest one that was repeated. Counting from the valence-band top, the first cell alone gave (+1/−1) unsettled at 4.81 eV.", "The level (+1/0) isn't settled: at a charge of 0, the search for a trapped electron found, as its lowest, one that has at most a quarter of its orbital on any one atom, and whose depth this method can't give. Such a carrier can still be a small polaron that one atom shares with its neighbours. By r²SCAN or r²SCAN+rVV10, with the self-interaction taken out, most that we examined had over two thirds of their orbital on seven atoms. Whatever that state's energy, the charges +1 and −1 cross 4.82 eV above the valence-band top and 0.10 eV below the conduction-band bottom, so the donor level is at least that deep.", "At a charge of +1, it has 6 O at 2.17 Å, where La had 6 O at 2.45 Å. At a charge of −1, it has 6 O at 2.12 to 2.50 Å, where La had 6 O at 2.45 Å, and lies 0.3 Å off the site.", "Where Zr has a partly filled d or f shell, its levels are less sure, since r²SCAN misplaces such a shell. Much of the conduction-band bottom lies on La, whose 4f levels r²SCAN misplaces, so the defect's levels are less sure than usual. At a charge of −1 the extra electrons spread widely from each of the search's usual starting structures that settled in PBEsol, whose conduction band lies too low. So three distorted starting structures were relaxed again at a k-point where that band lies 0.29 eV higher. The lowest structure that kept those electrons localised was relaxed in r²SCAN at the usual k-point, and kept them there too.", "These further numbers aren't settled. A state at a charge of 0 isn't counted, since a carrier might trap itself more deeply. If it is counted, then by r²SCAN's own states, at +1, 0 and −1, (+1/0) lies 0.58 eV below the conduction-band bottom. At a charge of 0 the search for a trapped electron found one that is bound by 0.66 eV, but only 20% of it lies on its leading atom. The distortion that traps the electron costs 0.89 eV, so that its light would peak at 3.37 eV.", "Whether a charge more negative than 0 is stable isn't known, since that turns on an energy that this method can't give.", "These numbers aren't settled, and are only for information. The charges that came out stable are +1 and −1. With the Fermi level at the valence-band top, the formation energy came out at 1.39 eV or less at a charge of 0 and 6.14 eV at −1. A bound isn't a run's energy, but that of the next charge with a weakly bound carrier added. Counted from the valence-band top, the runs put the level (+1/−1) at 4.82 eV.", "O₂ is taken as no richer than at 1000 K and 1 bar, and all else is at 0 K. With the Fermi level less than 3.50 eV above the valence-band top its energy is below zero, so it would form until it had pushed the Fermi level back.", "HSE06 often makes so wide a gap too narrow, by a few tenths of an eV or, in the widest, by over 2 eV, so levels may lie further from one edge or both than is given, and one just inside the true gap may be missed. The edges' error also passes into the formation energies of charged states, and of those with a shallow or localised carrier.", "The chemical potentials rest on energies at 0 K in r²SCAN, by our DFT code, of the elements, the host and any competing phases, each relaxed within its symmetry and searched for lower magnetic states in small cells. Those phases were picked from lists of known and predicted crystals by earlier calculations and learned potentials' estimates, so one may have been missed. Unmeasured cells that seem to be only the host with a little of the guest weren't counted."], "on HSE06": ["Our DFT code then relaxed the perfect cell and three of the defect's structures in HSE06, on the same lattice. The perfect cell's atoms moved by up to 0.01 Å, which gained 0.01 eV, and the defect's structures were given the same moves beforehand. The valence-band top and the gap of 4.94 eV are HSE06's by our DFT code for the crystal's own cell, whose atoms were relaxed likewise, but on a k-mesh and with its symmetry kept. That widened the gap by 0.02 eV.", "At each structure's end our DFT code searched for a lower electronic state, with the net spin free. The atoms were held in that search, so it can miss a state that is lower only once they have moved. For the states that count it found none more than 0.03 eV lower.", "With r²SCAN, VASP also relaxed the states that are stable or nearly so in a larger supercell, of 160 atoms whose images lie 16.1 Å apart, and corrected them likewise. That changed their energies by −0.01 eV at +1 and +0.02 eV at −1. HSE06 wasn't run in that cell, and its energies at those charges are given the same changes. Any other charge takes the change of the nearest one that was repeated.", "As the Fermi level rises through the gap, the defect's charge seems to go from +1 to 0, then −1. (+1/0) isn't settled: at a charge of 0, the search for a trapped electron found, as its lowest, one that has at most a quarter of its orbital on any one atom, and whose depth this method can't give. Such a carrier can still be a small polaron that one atom shares with its neighbours. By r²SCAN or r²SCAN+rVV10, with the self-interaction taken out, most that we examined had over two thirds of their orbital on seven atoms. Whatever that state's energy, the charges +1 and −1 cross 4.92 eV above the valence-band top and 0.02 eV below the conduction-band bottom, so the donor level is at least that deep. (0/−1) isn't settled: at a charge of 0, the search for a trapped electron found, as its lowest, one that has at most a quarter of its orbital on any one atom, and whose depth this method can't give. The charge of −1 may not be stable at all, since the state at a charge of 0 may lie lower.", "Counting from the valence-band top, the study from r²SCAN's energies, in HSE06's gap of 4.92 eV on r²SCAN's structure, has (+1/−1) unsettled at 4.82 eV. Not all of that study's levels are settled.", "At a charge of +1, it has 6 O at 2.17 Å, where La had 6 O at 2.45 Å. At a charge of −1, it has 6 O at 2.12 to 2.52 Å, where La had 6 O at 2.45 Å, and lies 0.4 Å off the site.", "The defect's own relaxation in HSE06 gained 0.01 eV at +1 and 0.03 eV at −1.", "Where Zr has a partly filled d or f shell, its levels are less sure, since its starting structures and spins come from semilocal functionals, and a hybrid too can misplace such a shell. Much of the conduction-band bottom lies on La, whose 4f levels r²SCAN misplaces, so the defect's levels are less sure than usual. At a charge of −1 the extra electrons spread widely from each of the search's usual starting structures that settled in PBEsol, whose conduction band lies too low. So three distorted starting structures were relaxed again at a k-point where that band lies 0.29 eV higher. The lowest structure that kept those electrons localised was relaxed in r²SCAN at the usual k-point, and kept them there too.", "These further numbers aren't settled. A state at a charge of 0 isn't counted, since a carrier is held only weakly or loosely, and a distortion that wasn't calculated might trap it. If it is counted, then by HSE06's own states, at +1, 0 and −1, (+1/0) lies 0.49 eV below the conduction-band bottom.", "HSE06 often makes so wide a gap too narrow, by a few tenths of an eV or, in the widest, by over 2 eV, so levels may lie further from one edge or both than is given, and one just inside the true gap may be missed."], "on DD-RSH-CAM": ["Our DFT code then relaxed the perfect cell and three of the defect's structures in DD-RSH-CAM, on the same lattice. The perfect cell's atoms moved by up to 0.01 Å, which gained 0.02 eV, and the defect's structures were given the same moves beforehand. The valence-band top and the gap of 6.22 eV are DD-RSH-CAM's by our DFT code for the crystal's own cell, whose atoms were relaxed likewise, but on a k-mesh and with its symmetry kept. That widened the gap by 0.03 eV. DD-RSH-CAM's share of exact exchange falls from 100% at short range to 25% at long range, which is the inverse of the crystal's electronic permittivity, and is half way between at 0.4 Å.", "At each structure's end our DFT code searched for a lower electronic state, with the net spin free. The atoms were held in that search, so it can miss a state that is lower only once they have moved. For the states that count it found none more than 0.03 eV lower.", "With r²SCAN, VASP also relaxed the states that are stable or nearly so in a larger supercell, of 160 atoms whose images lie 16.1 Å apart, and corrected them likewise. That changed their energies by −0.01 eV at +1 and +0.02 eV at −1. DD-RSH-CAM wasn't run in that cell, and its energies at those charges are given the same changes. Any other charge takes the change of the nearest one that was repeated.", "As the Fermi level rises through the gap, the defect's charge seems to go from +1 to −1. (+1/−1) isn't settled: at a charge of 0, the search for a trapped electron found, as its lowest, one that has at most a quarter of its orbital on any one atom, and whose depth this method can't give. Such a carrier can still be a small polaron that one atom shares with its neighbours. By r²SCAN or r²SCAN+rVV10, with the self-interaction taken out, most that we examined had over two thirds of their orbital on seven atoms. Whatever that state's energy, the charges +1 and −1 cross 5.88 eV above the valence-band top and 0.34 eV below the conduction-band bottom, so the donor level is at least that deep. The charge of −1 may not be stable at all, since the state at a charge of 0 may lie lower.", "Counting from the valence-band top, the study from r²SCAN's energies, in HSE06's gap of 4.9 eV, has (+1/−1) unsettled at 4.82 eV. Not all of that study's levels are settled.", "At a charge of +1, it has 6 O at 2.16 Å, where La had 6 O at 2.45 Å. At a charge of −1, it has 6 O at 2.10 to 2.54 Å, where La had 6 O at 2.45 Å, and lies 0.4 Å off the site.", "The defect's own relaxation in DD-RSH-CAM gained 0.02 eV at +1 and 0.06 eV at −1.", "Where Zr has a partly filled d or f shell, its levels are less sure, since its starting structures and spins come from semilocal functionals, and a hybrid too can misplace such a shell. Much of the conduction-band bottom lies on La, whose 4f levels r²SCAN misplaces, so the defect's levels are less sure than usual. At a charge of −1 the extra electrons spread widely from each of the search's usual starting structures that settled in PBEsol, whose conduction band lies too low. So three distorted starting structures were relaxed again at a k-point where that band lies 0.29 eV higher. The lowest structure that kept those electrons localised was relaxed in r²SCAN at the usual k-point, and kept them there too.", "These further numbers aren't settled. A state at a charge of 0 isn't counted, since a carrier is held only weakly or loosely, and a distortion that wasn't calculated might trap it. If it is counted, then by DD-RSH-CAM's own states, at +1, 0 and −1, (+1/0) lies 0.87 eV below the conduction-band bottom.", "In our tests on oxides of Zn, Cd or main-group metals, DD-RSH-CAM's gap was usually wider than the measured one, in nine of them by 0.7 eV on average. So this gap may be too wide, and levels may lie nearer one edge or both than is given."]}, "run_times": ["HSE06 single point, with a search for lower states, in our DFT code (80 atoms): 20 s on one H100.", "HSE06 relaxation, with a search for lower states, in our DFT code (80 atoms): 20 s on one H100.", "HSE06 band edges of the host in our DFT code (40 atoms): 65 s on 16 vCPUs (Intel Xeon).", "HSE06 relaxation of the host's own cell in our DFT code (40 atoms): 213 s on 8 vCPUs (Intel Xeon).", "HSE06 band edges of the host in our DFT code (40 atoms): 107 s on 8 vCPUs (AMD EPYC).", "HSE06 relaxation, with a search for lower states, in our DFT code, 3 runs (80 atoms): 1,847 to 6,554 s each on 8 vCPUs (Intel Xeon).", "DD-RSH-CAM single point, with a search for lower states, in our DFT code (80 atoms): 868 s on 8 vCPUs (AMD EPYC).", "DD-RSH-CAM relaxation, with a search for lower states, in our DFT code, 4 runs (80 atoms): 792 to 15,604 s each on 8 vCPUs (AMD EPYC, Intel Xeon).", "DD-RSH-CAM band edges of the host in our DFT code (40 atoms): 56 s on 16 vCPUs (AMD EPYC).", "DD-RSH-CAM relaxation of the host's own cell in our DFT code (40 atoms): 200 s on 8 vCPUs (AMD EPYC).", "DD-RSH-CAM band edges of the host in our DFT code (40 atoms): 292 s on 8 vCPUs (Intel Xeon).", "HSE06 single point of a reference in our DFT code, 2 runs (2 to 4 atoms): 41 to 67 s each on 8 vCPUs (AMD EPYC).", "r²SCAN single point, with a search for lower states, in our DFT code, 3 runs (80 atoms): 95 to 296 s each on 8 vCPUs (AMD EPYC).", "r²SCAN single point of a reference in our DFT code, 2 runs (2 to 4 atoms): 5 to 8 s each on 8 vCPUs (AMD EPYC)."]}